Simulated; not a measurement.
{"formula": "SnAs", "space_group": "Fm-3m", "property": "phonon-limited electrical resistivity", "method": {"name": "Harmonic phonons and their coupling to the electrons by linear response in PBEsol, with spin–orbit coupling, and then the Boltzmann equation, whose result our own script scales to the converged plasma energy", "program": "dft", "known_error": "In our tests on 16 heavy metals it gave 0.6 to 1.3 times the measured resistivities, and typically 0.85 times."}, "notes": ["The mesh of phonons stands for a supercell 16 Å wide. The electrons' smearing of 0.4 eV, with which the phonons were calculated, can hide a weak charge-density wave. For the sums over the Fermi surface, the phonons and their coupling were interpolated onto a much denser mesh.", "The wire is a square one along an edge of the cubic cell, whose walls scatter every electron diffusely. Wires in other directions may differ: in our two tests on cubic metals, they gave up to 7% more in NiAl, and about twice as much in ReO₃.", "In our tests on 19 superconductors, which were without spin–orbit coupling, λ in PBEsol missed the value inferred from experiment by a factor of 1.4 on average.", "It's in PBEsol since we don't run r²SCAN's linear response with spin–orbit coupling.", "The remaining notes are on the crystal's structure and ground state.", "A real form can lie above another if it is made at high pressure or temperature. DFT can also misrank two forms, as r²SCAN puts rutile above anatase, and hcp Co above bcc."], "caution": "Some of these results are doubtful; see the notes after them.", "structure": {"cell": {"a": 5.75}, "sites": [["Sn", "4a", 0, 0, 0], ["As", "4b", 0.5, 0.5, 0.5]], "relaxed_in": "r²SCAN", "starting_structure": "a calculated one from the Materials Project"}, "values": {"resistivity_300K_microohm_cm": 7.7, "resistivity_rise_300K_percent_per_K": 0.35, "resistivity_77K_microohm_cm": 1.4, "resistivity_of_8nm_wire_along_best_of_three_axes_300K_microohm_cm": 14, "current_weighted_mean_free_path_300K_nm": 12, "drude_lifetime_300K_fs": 8.1, "electronic_thermal_conductivity_by_wiedemann_franz_300K_W_per_m_K": 95, "plasma_energy_eV": 8.9, "root_mean_square_fermi_speed_1e6_m_per_s": 1.48, "states_of_both_spins_at_fermi_level_per_eV_per_atom": 0.32, "electron_phonon_coupling_lambda": 0.47, "transport_electron_phonon_coupling": 0.52, "phonon_energy_below_which_half_of_the_transport_coupling_lies_meV": 16, "phonon_energy_below_which_half_of_the_resistivity_at_77K_lies_meV": 15}, "measured": ["Measured: electron–phonon coupling constant 0.66 (single crystal, by McMillan's formula, inverted McMillan equation from Tc and calorimetric Debye temperature).", "Measured: electron–phonon coupling constant 0.7 (NaCl-type (rock salt), by McMillan's formula, heat capacity with McMillan formula).", "Measured: resistivity 50 μΩ cm (298 K)."], "ground_state": {"method": "r²SCAN", "program": "dft", "energy_above_hull_meV_per_atom": 29, "magnetic_order": "none"}, "notes_on_the_results": {"notes": ["The values aren't for the structure given, but for the one to which it relaxes again in PBEsol without spin–orbit coupling, where its volume is 1.9% smaller.", "In μΩ cm, the resistivity is 1207 times the transport coupling, λ_tr, over the square of the plasma energy in eV, times 0.97 for how fully 300 K excites the phonons, and times 0.99 for the rest: the current favours the states that scatter least, and the bands change within kT of the Fermi level. The rise with temperature and the value at 77 K are by Ziman's formula, which at 77 K lay 10 to 80% above the full Boltzmann equation in our tests.", "The mean free path isn't scaled to the converged plasma energy, and its convergence with the mesh for the Fermi surface wasn't checked. With an eighth of the points on the mesh for the Fermi surface, the resistivity comes out within 1%, and the wire's differs by 1%. The full mesh's density of states is within 3% of the converged one. The phonons' own mesh wasn't refined.", "The remaining notes are on the crystal's structure and ground state.", "The crystal lies 29 meV per atom above another structure of this formula, one built by analogy with a form of GeAs, in space group C2/m."]}, "run_times": {"this_property": ["PBEsol single point (2 atoms, 6×6×6 k-mesh): 3 s on 4 vCPUs (AMD EPYC 9R45).", "PBEsol relaxation, 2 runs (2 atoms): 3 s (12×12×12 k-mesh, 5 steps) and 4 s (17×17×17 k-mesh, 4 steps) on 4 vCPUs (AMD EPYC 9R45).", "PBEsol+SOC DFPT electron–phonon coupling with its ground state, Boltzmann resistivity and Eliashberg equations (2 atoms, 12×12×12 k-mesh, 4×4×4 q-mesh, 30×30×30 fine k- and q-mesh): 4.4 min on 60 vCPUs (Intel Xeon).", "Together these used 4.4 vCPU-hours."]}}